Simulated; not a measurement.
{"subject": "Diffusion of Li along the (11-21)[1-100] symmetric tilt boundary of Ru (hcp)", "series": ["Solutes and the host's own atoms diffusing along the (11-21)[1-100] symmetric tilt boundary of Ru (hcp), in which the moving element changes", "Diffusion of Li along grain boundaries of Ru (hcp), in which the boundary changes", "Diffusion of Li along the (11-21)[1-100] symmetric tilt boundary of metals, in which the host changes"], "method": "Plane-wave PAW r²SCAN, at a cutoff of 450 eV, with no spin–orbit coupling, zero-point energy, tunnelling or entropy. The periodic cell has 160 sites and one defect, 9.4 Å from its images. Its size is fixed, as are the atoms at its second boundary, 12.9 Å away. The perfect crystal's cell has 96 sites, and meshes that are about as dense. A learned potential proposed the defect's forms and the hops between them, some of several atoms at once, within about 4.5 Å of the boundary. An optimiser of ours then relaxed on r²SCAN's forces the forms that might be lowest, and the forms and saddles of the lowest routes, aiming at 0.03 eV/Å, on 5 k-points and with a Gaussian smearing of 0.25 eV. Those runs had no spin. Hops in which atoms pass from site to site in a ring round the cell were left out. Each relaxed hop was traced from end to end, in steps that move no atom by more than about 1 Å, so a short one may have no points but its ends and its top. No frequencies were calculated. Each energy is a single point on 29 k-points, with a search for lower electronic states, extrapolated from a smearing of 0.15 eV. There the program solves a few k-points and interpolates to the rest, and the search's trials take a coarser mesh. The other methods are such single points on r²SCAN's deciding structures, on 29 k-points, scaled to their own volume of Ru: PBEsol (360 eV, lengths × 0.9954) and RPBE (360 eV, lengths × 1.0116). Lengths, charges and moments are r²SCAN's. A route is a chain of hops that carries Li on without end, at least partly along the named direction, and its migration barrier is its highest point over that defect's lowest form. A guest and its vacancy or extra atom travel together, within about half the cell's width, so routes on which they part are left out. Each activation energy counts from the lowest state in its own cell, so where the boundary binds the mover it can have a higher one than the crystal and still carry more. An activation energy adds the cost of forming that defect from the lowest state of Li in the same cell, with the host's atoms taken from or given to the perfect crystal.", "known_errors": "In random cases without a gap, a second search, twice as hard and on another potential, changed the easiest direction's value by 0.03 eV on average (2% of the mean value), and by over 0.1 eV in 4 of 32, and the other direction's by 0.02 eV on average (1% of the mean value), and by over 0.1 eV in 3 of 32. In tests, mostly of metals' grain boundaries, a new search in a cell of about twice the area changed the easiest direction's value by 0.15 eV on average (8% of the mean value), and by over 0.1 eV in 7 of 12, and the other direction's by 0.13 eV on average (6% of the mean value), and by over 0.1 eV in 3 of 11. One ordered boundary or interface at 0 K isn't a real one, which is more disordered and has many routes.", "lab_check": "This sort missed its lab check, of activation energies in metals. Differences between guests in one metal were off by 0.41 eV, or 148% of their measured size. Differences between metals' self-diffusion were off by 0.50 eV, or 54% of their measured size. Most guests' measurements are of the triple product, which includes segregation, and were compared with the route's top over the guest in the perfect crystal. The median of three of our higher-energy boundaries stood for a polycrystal. Each was taken in its easiest direction, though a real polycrystal needs the harder ones too.", "clean_boundary": {"method": "r²SCAN", "crystal": "hcp", "disorientation_deg": 35.21, "energy_J_m2": 0.995, "excess_volume_A": 0.05, "work_of_separation_J_m2": 6.13, "roomiest_hole_radius_A": 1.89, "roomiest_hole_radius_in_the_bulk_A": 1.89, "repeat_in_coincidence_cells": 1, "found_by": "A search of 2,897 trials on interatomic potentials, ranked by the learned PET-MAD, varied the grains' slide, the boundary's number of atoms and its repeat, at the crystal's composition. r²SCAN relaxed the lowest candidates, and this is the lowest of those that ended soundly, or the simplest that ties with it."}, "in_the_perfect_crystal": [{"defect": "Li on a site", "searched": {"PET-MAD": {"starts": 5, "forms": 1}, "r²SCAN": {"forms": 1}}, "forms": [{"form": "A", "Li": {"neighbours_A": {"Ru": [2.65, 2.65, 2.65, 2.65, 2.65, 2.65, 2.71, 2.71, 2.71, 2.71, 2.71, 2.72]}, "next_atom_beyond_those_A": 3.77, "Voronoi_volume_A3": 13.6, "from_the_nearest_Ru_site_A": 0.0, "Bader_charge_e": 0.83}, "over_the_lowest_form_eV": {"r²SCAN": 0.0}}], "lowest_form_over_the_lowest_state_of_Li_here_eV": {"r²SCAN": 0.0, "PBEsol": 0.0, "RPBE": 0.0}}, {"defect": "Li in place of Ru, with one Ru vacancy", "searched": {"PET-MAD": {"starts": 40, "forms": 9, "paths": 34}, "r²SCAN": {"forms": 8, "paths": 2, "further_tops_looked_at": 3}}, "forms": [{"form": "A", "Li": {"neighbours_A": {"Ru": [2.62, 2.62, 2.67, 2.67, 2.67, 2.7, 2.7, 2.7, 2.7, 2.75, 2.75]}, "next_atom_beyond_those_A": 3.71, "Voronoi_volume_A3": 14.9, "from_the_nearest_Ru_site_A": 0.07, "Bader_charge_e": 0.83}, "emptiest_Ru_site_before_it_was_emptied": {"neighbours_A": {"Ru": [2.64, 2.64, 2.64, 2.64, 2.64, 2.64, 2.7, 2.7, 2.7, 2.7, 2.7, 2.7]}, "next_atom_beyond_those_A": 3.78, "Voronoi_volume_A3": 13.5}, "nearest_atom_to_that_site_now_A": 2.57, "Li_to_that_A": 2.57, "over_the_lowest_form_eV": {"r²SCAN": 0.0}}, {"form": "B", "Li": {"neighbours_A": {"Ru": [2.64, 2.64, 2.64, 2.64, 2.67, 2.67, 2.69, 2.71, 2.73, 2.74, 2.79]}, "next_atom_beyond_those_A": 3.71, "Voronoi_volume_A3": 14.9, "from_the_nearest_Ru_site_A": 0.06, "Bader_charge_e": 0.83}, "emptiest_Ru_site_before_it_was_emptied": {"neighbours_A": {"Ru": [2.64, 2.64, 2.64, 2.64, 2.64, 2.64, 2.7, 2.7, 2.7, 2.7, 2.7, 2.7]}, "next_atom_beyond_those_A": 3.78, "Voronoi_volume_A3": 13.5}, "nearest_atom_to_that_site_now_A": 2.6, "Li_to_that_A": 2.65, "over_the_lowest_form_eV": {"r²SCAN": 0.06}}, {"form": "C", "Li": {"neighbours_A": {"Ru": [2.65, 2.65, 2.65, 2.65, 2.66, 2.66, 2.7, 2.7, 2.72, 2.72, 2.72, 2.72]}, "next_atom_beyond_those_A": 3.76, "Voronoi_volume_A3": 13.6, "from_the_nearest_Ru_site_A": 0.02, "Bader_charge_e": 0.83}, "emptiest_Ru_site_before_it_was_emptied": {"neighbours_A": {"Ru": [2.64, 2.64, 2.64, 2.64, 2.64, 2.64, 2.7, 2.7, 2.7, 2.7, 2.7, 2.7]}, "next_atom_beyond_those_A": 3.78, "Voronoi_volume_A3": 13.5}, "nearest_atom_to_that_site_now_A": 2.61, "Li_to_that_A": 4.7, "over_the_lowest_form_eV": {"r²SCAN": 0.1}}], "lowest_form_over_the_lowest_state_of_Li_here_eV": {"r²SCAN": 2.66, "PBEsol": 2.86, "RPBE": 2.48}, "main_hops": [{"hop": 1, "between_forms": ["A", "A"], "atoms_that_move_A": [["Li", 2.5]], "Li_at_the_top": {"neighbours_A": {"Ru": [2.41, 2.42, 2.42, 2.42]}, "next_atom_beyond_those_A": 2.97, "Voronoi_volume_A3": 17.0, "Bader_charge_e": 0.84}, "top_over_its_two_ends_eV": {"r²SCAN": [0.62, 0.62]}, "top_over_the_lowest_form_eV": {"r²SCAN": 0.62}}, {"hop": 2, "between_forms": ["A", "B"], "atoms_that_move_A": [["Ru", 2.64]], "Ru_at_the_top": {"neighbours_A": {"Li": [2.4], "Ru": [2.4, 2.47, 2.5]}, "next_atom_beyond_those_A": 2.84, "Voronoi_volume_A3": 17.1, "Bader_charge_e": -0.05}, "top_over_its_two_ends_eV": {"r²SCAN": [1.96, 1.9]}, "top_over_the_lowest_form_eV": {"r²SCAN": 1.96}}], "lowest_route_in_any_direction": {"hops_in_a_repeat": 6, "repeat_A": 4.26, "highest_hop": 2, "migration_barrier_eV": {"r²SCAN": 1.96, "PBEsol": 2.02, "RPBE": 1.83}}}, {"defect": "Li as an interstitial, or on a site beside an interstitial Ru atom", "searched": {"PET-MAD": {"starts": 35, "forms": 1, "paths": 8}, "r²SCAN": {"forms": 1, "paths": 1}}, "forms": [{"form": "A", "Li": {"neighbours_A": {"Ru": [2.07, 2.07, 2.07, 2.07, 2.07, 2.08]}, "next_atom_beyond_those_A": 3.3, "Voronoi_volume_A3": 8.9, "from_the_nearest_Ru_site_A": 1.89, "Bader_charge_e": 0.74}, "over_the_lowest_form_eV": {"r²SCAN": 0.0}}], "lowest_form_over_the_lowest_state_of_Li_here_eV": {"r²SCAN": 3.49, "PBEsol": 3.54, "RPBE": 3.48}, "main_hops": [{"hop": 1, "between_forms": ["A", "A"], "atoms_that_move_A": [["Li", 2.13]], "Li_at_the_top": {"neighbours_A": {"Ru": [1.91, 1.91, 1.92]}, "next_atom_beyond_those_A": 2.62, "Voronoi_volume_A3": 9.8, "Bader_charge_e": 0.76}, "top_over_its_two_ends_eV": {"r²SCAN": [0.9, 0.9]}, "top_over_the_lowest_form_eV": {"r²SCAN": 0.9}}], "lowest_route_in_any_direction": {"hops_in_a_repeat": 2, "repeat_A": 4.26, "highest_hop": 1, "migration_barrier_eV": {"r²SCAN": 0.9, "PBEsol": 0.92, "RPBE": 0.85}}}], "at_the_boundary": [{"defect": "Li on a site", "searched": {"PET-MAD": {"starts": 23, "forms": 7}, "r²SCAN": {"forms": 4}}, "forms": [{"form": "A", "Li": {"height_A": 0.66, "neighbours_A": {"Ru": [2.51, 2.53, 2.56, 2.62, 2.66, 2.68, 2.68, 2.7, 2.73, 2.85, 2.91, 3.05]}, "next_atom_beyond_those_A": 3.36, "Voronoi_volume_A3": 13.7, "from_the_nearest_Ru_site_A": 0.09, "Bader_charge_e": 0.83}, "over_the_lowest_form_eV": {"r²SCAN": 0.0}}, {"form": "B", "Li": {"height_A": 1.31, "neighbours_A": {"Ru": [2.53, 2.54, 2.56, 2.64, 2.65, 2.67, 2.7, 2.71, 2.72, 2.77, 2.92, 3.13, 3.29]}, "next_atom_beyond_those_A": 3.72, "Voronoi_volume_A3": 13.7, "from_the_nearest_Ru_site_A": 0.07, "Bader_charge_e": 0.83}, "over_the_lowest_form_eV": {"r²SCAN": 0.01}}], "lowest_form_over_the_lowest_state_of_Li_here_eV": {"r²SCAN": 0.0, "PBEsol": 0.0, "RPBE": 0.0}}, {"defect": "Li in place of Ru, with one Ru vacancy", "searched": {"PET-MAD": {"starts": 267, "forms": 242, "paths": 856}, "r²SCAN": {"forms": 29, "paths": 13, "further_tops_looked_at": 28}}, "forms": [{"form": "A", "Li": {"height_A": 0.66, "neighbours_A": {"Ru": [2.48, 2.52, 2.57, 2.58, 2.63, 2.67, 2.69, 2.69, 2.71, 2.9, 2.94, 3.01]}, "next_atom_beyond_those_A": 3.37, "Voronoi_volume_A3": 13.6, "from_the_nearest_Ru_site_A": 0.1, "Bader_charge_e": 0.83}, "emptiest_Ru_site_before_it_was_emptied": {"height_A": 0.72, "neighbours_A": {"Ru": [2.52, 2.57, 2.61, 2.64, 2.65, 2.65, 2.66, 2.67, 2.7, 2.72, 2.99, 3.11]}, "next_atom_beyond_those_A": 3.41, "Voronoi_volume_A3": 13.7}, "nearest_atom_to_that_site_now_A": 2.33, "Li_to_that_A": 4.61, "over_the_lowest_form_eV": {"r²SCAN": 0.0}}, {"form": "B", "Li": {"height_A": 0.68, "neighbours_A": {"Ru": [2.5, 2.55, 2.57, 2.58, 2.67, 2.67, 2.69, 2.69, 2.78, 2.84, 2.94, 3.09]}, "next_atom_beyond_those_A": 3.33, "Voronoi_volume_A3": 13.8, "from_the_nearest_Ru_site_A": 0.08, "Bader_charge_e": 0.83}, "emptiest_Ru_site_before_it_was_emptied": {"height_A": 0.72, "neighbours_A": {"Ru": [2.52, 2.57, 2.61, 2.64, 2.65, 2.65, 2.66, 2.67, 2.7, 2.72, 2.99, 3.11]}, "next_atom_beyond_those_A": 3.41, "Voronoi_volume_A3": 13.7}, "nearest_atom_to_that_site_now_A": 2.35, "Li_to_that_A": 5.02, "over_the_lowest_form_eV": {"r²SCAN": 0.03}}, {"form": "C", "Li": {"height_A": 0.67, "neighbours_A": {"Ru": [2.48, 2.54, 2.55, 2.59, 2.66, 2.67, 2.71, 2.71, 2.74, 2.86, 2.94, 3.03]}, "next_atom_beyond_those_A": 3.39, "Voronoi_volume_A3": 13.7, "from_the_nearest_Ru_site_A": 0.09, "Bader_charge_e": 0.83}, "emptiest_Ru_site_before_it_was_emptied": {"height_A": 0.72, "neighbours_A": {"Ru": [2.52, 2.57, 2.61, 2.64, 2.65, 2.65, 2.66, 2.67, 2.7, 2.72, 2.99, 3.11]}, "next_atom_beyond_those_A": 3.41, "Voronoi_volume_A3": 13.7}, "nearest_atom_to_that_site_now_A": 2.34, "Li_to_that_A": 4.67, "over_the_lowest_form_eV": {"r²SCAN": 0.07}}, {"form": "D", "Li": {"height_A": 0.01, "neighbours_A": {"Ru": [2.54, 2.56, 2.58, 2.62, 2.66, 2.67, 2.69, 2.74, 2.79, 2.86, 2.92]}, "next_atom_beyond_those_A": 3.52, "Voronoi_volume_A3": 14.6, "from_the_nearest_Ru_site_A": 0.06, "Bader_charge_e": 0.83}, "emptiest_Ru_site_before_it_was_emptied": {"height_A": 0.72, "neighbours_A": {"Ru": [2.52, 2.57, 2.61, 2.64, 2.65, 2.65, 2.66, 2.67, 2.7, 2.72, 2.99, 3.11]}, "next_atom_beyond_those_A": 3.41, "Voronoi_volume_A3": 13.7}, "nearest_atom_to_that_site_now_A": 2.45, "Li_to_that_A": 2.59, "over_the_lowest_form_eV": {"r²SCAN": 0.32}}, {"form": "E", "Li": {"height_A": 1.05, "neighbours_A": {"Ru": [2.52, 2.52, 2.59, 2.66, 2.75, 2.77, 2.79, 2.79, 2.87, 2.91, 2.96, 3.19]}, "next_atom_beyond_those_A": 3.69, "Voronoi_volume_A3": 15.5, "from_the_nearest_Ru_site_A": 0.3, "Bader_charge_e": 0.84}, "emptiest_Ru_site_before_it_was_emptied": {"height_A": 1.34, "neighbours_A": {"Ru": [2.57, 2.58, 2.58, 2.63, 2.67, 2.67, 2.68, 2.69, 2.69, 2.7, 2.85, 3.11]}, "next_atom_beyond_those_A": 3.41, "Voronoi_volume_A3": 13.7}, "nearest_atom_to_that_site_now_A": 2.4, "Li_to_that_A": 2.4, "over_the_lowest_form_eV": {"r²SCAN": 0.35}}, {"form": "F", "Li": {"height_A": 0.02, "neighbours_A": {"Ru": [2.51, 2.52, 2.56, 2.57, 2.6, 2.62, 2.71, 2.74, 2.75, 2.79, 2.92]}, "next_atom_beyond_those_A": 3.62, "Voronoi_volume_A3": 13.8, "from_the_nearest_Ru_site_A": 0.05, "Bader_charge_e": 0.83}, "emptiest_Ru_site_before_it_was_emptied": {"height_A": 1.34, "neighbours_A": {"Ru": [2.57, 2.58, 2.58, 2.63, 2.67, 2.67, 2.68, 2.69, 2.69, 2.7, 2.85, 3.11]}, "next_atom_beyond_those_A": 3.41, "Voronoi_volume_A3": 13.7}, "nearest_atom_to_that_site_now_A": 2.34, "Li_to_that_A": 2.88, "over_the_lowest_form_eV": {"r²SCAN": 0.36}}, {"form": "G", "Li": {"height_A": 0.63, "neighbours_A": {"Ru": [2.52, 2.53, 2.61, 2.63, 2.64, 2.69, 2.77, 2.78, 2.8, 2.9, 2.94]}, "next_atom_beyond_those_A": 3.37, "Voronoi_volume_A3": 15.0, "from_the_nearest_Ru_site_A": 0.12, "Bader_charge_e": 0.83}, "emptiest_Ru_site_before_it_was_emptied": {"height_A": 0.0, "neighbours_A": {"Ru": [2.58, 2.58, 2.61, 2.61, 2.65, 2.65, 2.71, 2.71, 2.78, 2.78, 2.85, 2.85]}, "next_atom_beyond_those_A": 3.63, "Voronoi_volume_A3": 13.7}, "nearest_atom_to_that_site_now_A": 2.45, "Li_to_that_A": 2.58, "over_the_lowest_form_eV": {"r²SCAN": 0.38}}, {"form": "H", "Li": {"height_A": 1.34, "neighbours_A": {"Ru": [2.52, 2.53, 2.58, 2.63, 2.65, 2.65, 2.68, 2.68, 2.71, 2.79, 3.03]}, "next_atom_beyond_those_A": 3.36, "Voronoi_volume_A3": 14.2, "from_the_nearest_Ru_site_A": 0.02, "Bader_charge_e": 0.83}, "emptiest_Ru_site_before_it_was_emptied": {"height_A": 0.0, "neighbours_A": {"Ru": [2.58, 2.58, 2.61, 2.61, 2.65, 2.65, 2.71, 2.71, 2.78, 2.78, 2.85, 2.85]}, "next_atom_beyond_those_A": 3.63, "Voronoi_volume_A3": 13.7}, "nearest_atom_to_that_site_now_A": 2.43, "Li_to_that_A": 2.83, "over_the_lowest_form_eV": {"r²SCAN": 0.39}}, {"form": "I", "Li": {"height_A": 0.71, "neighbours_A": {"Ru": [2.52, 2.54, 2.55, 2.61, 2.63, 2.64, 2.67, 2.67, 2.68, 2.78, 2.89]}, "next_atom_beyond_those_A": 3.3, "Voronoi_volume_A3": 13.6, "from_the_nearest_Ru_site_A": 0.08, "Bader_charge_e": 0.83}, "emptiest_Ru_site_before_it_was_emptied": {"height_A": 1.34, "neighbours_A": {"Ru": [2.57, 2.58, 2.58, 2.63, 2.67, 2.67, 2.68, 2.69, 2.69, 2.7, 2.85, 3.11]}, "next_atom_beyond_those_A": 3.41, "Voronoi_volume_A3": 13.7}, "nearest_atom_to_that_site_now_A": 2.41, "Li_to_that_A": 3.13, "over_the_lowest_form_eV": {"r²SCAN": 0.46}}], "lowest_form_over_the_lowest_state_of_Li_here_eV": {"r²SCAN": 1.75, "PBEsol": 1.94, "RPBE": 1.67}, "main_hops": [{"hop": 1, "between_forms": ["D", "G"], "atoms_that_move_A": [["Li", 2.52]], "Li_at_the_top": {"height_A": 0.28, "neighbours_A": {"Ru": [2.32, 2.44, 2.47, 2.48]}, "next_atom_beyond_those_A": 2.81, "Voronoi_volume_A3": 16.8, "Bader_charge_e": 0.84}, "top_over_its_two_ends_eV": {"r²SCAN": [0.55, 0.48]}, "top_over_the_lowest_form_eV": {"r²SCAN": 0.86}}, {"hop": 2, "between_forms": ["H", "F"], "atoms_that_move_A": [["Li", 2.86]], "Li_at_the_top": {"height_A": 0.66, "neighbours_A": {"Ru": [2.29, 2.33, 2.39, 2.4, 2.53]}, "next_atom_beyond_those_A": 3.03, "Voronoi_volume_A3": 16.1, "Bader_charge_e": 0.82}, "top_over_its_two_ends_eV": {"r²SCAN": [1.0, 1.04]}, "top_over_the_lowest_form_eV": {"r²SCAN": 1.4}}, {"hop": 3, "between_forms": ["E", "H"], "atoms_that_move_A": [["Ru", 2.45]], "Ru_at_the_top": {"height_A": 0.65, "neighbours_A": {"Ru": [2.5, 2.55, 2.56, 2.72, 2.86, 2.93, 2.97], "Li": [2.54]}, "next_atom_beyond_those_A": 3.21, "Voronoi_volume_A3": 17.1, "Bader_charge_e": -0.0}, "top_over_its_two_ends_eV": {"r²SCAN": [1.07, 1.03]}, "top_over_the_lowest_form_eV": {"r²SCAN": 1.42}}, {"hop": 4, "between_forms": ["one that isn't listed", "one that isn't listed"], "atoms_that_move_A": [["Ru", 2.43]], "Ru_at_the_top": {"height_A": 0.27, "neighbours_A": {"Ru": [2.38, 2.47, 2.53, 2.58, 2.76, 2.99, 3.0]}, "next_atom_beyond_those_A": 3.06, "Voronoi_volume_A3": 16.9, "Bader_charge_e": 0.06}, "top_over_the_lowest_form_eV": {"r²SCAN": 1.42}}, {"hop": 5, "between_forms": ["I", "G"], "atoms_that_move_A": [["Ru", 2.37]], "Ru_at_the_top": {"height_A": 0.65, "neighbours_A": {"Ru": [2.45, 2.53, 2.56, 2.75, 2.93, 2.94, 2.96, 3.11], "Li": [2.63]}, "next_atom_beyond_those_A": 3.27, "Voronoi_volume_A3": 17.1, "Bader_charge_e": -0.0}, "top_over_its_two_ends_eV": {"r²SCAN": [1.06, 1.14]}, "top_over_the_lowest_form_eV": {"r²SCAN": 1.52}}], "lowest_route_along_[1-100]": {"hops_in_a_repeat": 8, "repeat_A": {"[1-100]": 4.68, "[11-2-6]": 0.0}, "highest_hop": 3, "migration_barrier_eV": {"r²SCAN": 1.42, "PBEsol": 1.44, "RPBE": 1.32}}, "lowest_route_along_[11-2-6]": {"hops_in_a_repeat": 10, "repeat_A": {"[1-100]": 2.34, "[11-2-6]": 4.47}, "highest_hop": 5, "migration_barrier_eV": {"r²SCAN": 1.52, "PBEsol": 1.5, "RPBE": 1.38}}}, {"defect": "Li as an interstitial, or on a site beside an interstitial Ru atom", "searched": {"PET-MAD": {"starts": 154, "forms": 36, "paths": 517}, "r²SCAN": {"forms": 4, "paths": 9, "further_tops_looked_at": 23}}, "forms": [{"form": "A", "Li": {"height_A": 0.11, "neighbours_A": {"Ru": [2.03, 2.07, 2.09, 2.1, 2.45, 2.46, 2.54, 2.54]}, "next_atom_beyond_those_A": 3.29, "Voronoi_volume_A3": 9.6, "from_the_nearest_Ru_site_A": 1.7, "Bader_charge_e": 0.76}, "over_the_lowest_form_eV": {"r²SCAN": 0.0}}, {"form": "B", "Li": {"height_A": 0.89, "neighbours_A": {"Ru": [2.03, 2.04, 2.13, 2.14]}, "next_atom_beyond_those_A": 2.37, "Voronoi_volume_A3": 9.7, "from_the_nearest_Ru_site_A": 1.48, "Bader_charge_e": 0.77}, "over_the_lowest_form_eV": {"r²SCAN": 0.14}}, {"form": "C", "Li": {"height_A": 1.46, "neighbours_A": {"Ru": [1.99, 2.01, 2.04, 2.17, 2.35, 2.36]}, "next_atom_beyond_those_A": 2.59, "Voronoi_volume_A3": 9.5, "from_the_nearest_Ru_site_A": 1.52, "Bader_charge_e": 0.76}, "over_the_lowest_form_eV": {"r²SCAN": 0.73}}], "lowest_form_over_the_lowest_state_of_Li_here_eV": {"r²SCAN": 3.17, "PBEsol": 3.24, "RPBE": 3.12}, "main_hops": [{"hop": 1, "between_forms": ["A", "C"], "atoms_that_move_A": [["Li", 2.85]], "Li_at_the_top": {"height_A": 1.67, "neighbours_A": {"Ru": [2.05, 2.09, 2.11, 2.11, 2.13, 2.13]}, "next_atom_beyond_those_A": 3.15, "Voronoi_volume_A3": 9.4, "Bader_charge_e": 0.75}, "top_over_its_two_ends_eV": {"r²SCAN": [0.9, 0.17]}, "top_over_the_lowest_form_eV": {"r²SCAN": 0.9}}, {"hop": 2, "between_forms": ["A", "B"], "atoms_that_move_A": [["Li", 2.71], ["Ru", 0.82]], "Li_at_the_top": {"height_A": 0.75, "neighbours_A": {"Ru": [1.92, 2.06, 2.11, 2.15, 2.44, 2.46]}, "next_atom_beyond_those_A": 2.91, "Voronoi_volume_A3": 10.4, "Bader_charge_e": 0.76}, "top_over_its_two_ends_eV": {"r²SCAN": [1.16, 1.01]}, "top_over_the_lowest_form_eV": {"r²SCAN": 1.16}}], "lowest_route_along_[1-100]": {"hops_in_a_repeat": 2, "repeat_A": {"[1-100]": 4.68, "[11-2-6]": 0.0}, "highest_hop": 1, "migration_barrier_eV": {"r²SCAN": 0.9, "PBEsol": 0.92, "RPBE": 0.86}}, "lowest_route_along_[11-2-6]": {"hops_in_a_repeat": 2, "repeat_A": {"[1-100]": 2.34, "[11-2-6]": 4.47}, "highest_hop": 2, "migration_barrier_eV": {"r²SCAN": 1.16, "PBEsol": 1.21, "RPBE": 1.08}}}], "result": {"in the perfect crystal": {"carried_in_r²SCAN_by": "Li as an interstitial, or on a site beside an interstitial Ru atom", "activation_energy_eV": {"r²SCAN": 4.4, "PBEsol": 4.46, "RPBE": 4.32}}, "along [1-100]": {"carried_in_r²SCAN_by": "Li in place of Ru, with one Ru vacancy", "activation_energy_eV": {"r²SCAN": 3.17, "PBEsol": 3.38, "RPBE": 2.99}}, "along [11-2-6]": {"carried_in_r²SCAN_by": "Li in place of Ru, with one Ru vacancy", "activation_energy_eV": {"r²SCAN": 3.26, "PBEsol": 3.44, "RPBE": 3.04}}, "easiest_top_over_the_lowest_state_in_the_perfect_crystal_eV": {"r²SCAN": 2.45, "PBEsol": 2.64, "RPBE": 2.33}, "easiest_direction_less_the_perfect_crystal_eV": {"r²SCAN": -1.23, "PBEsol": -1.08, "RPBE": -1.33}, "with_the_segregation_energy_counted": {"about": "That difference plus the segregation energy is the change in the activation energy of the flux of Li, while it's dilute and in equilibrium with the perfect crystal. A strongly bound one soon fills its sites, and then gains less.", "easiest_direction_less_the_perfect_crystal_eV": {"r²SCAN": -1.95, "PBEsol": -1.82, "RPBE": -1.98}, "agreement": "The methods agree on the sign. In r²SCAN, PBEsol and RPBE that flux has a lower activation energy along the boundary. They span 0.16 eV, or 8% of the largest."}, "log10_rates": {"about": "The common logarithm of (kT/h) exp(−E/kT), per second, with that activation energy as E. The prefactor is assumed, and entropies and correlation are left out, so it may be off by a few powers of ten.", "at_100_C": {"easiest direction": {"r²SCAN": -29.9, "PBEsol": -32.8, "RPBE": -27.5, "spread": 5.3}, "perfect crystal": {"r²SCAN": -46.5, "PBEsol": -47.3, "RPBE": -45.5, "spread": 1.8}}, "at_400_C": {"easiest direction": {"r²SCAN": -10.6, "PBEsol": -12.2, "RPBE": -9.2, "spread": 3.0}, "perfect crystal": {"r²SCAN": -19.8, "PBEsol": -20.2, "RPBE": -19.2, "spread": 1.0}}}}, "structures": {"of": "Li in place of Ru, with one Ru vacancy, at the boundary, relaxed in r²SCAN", "cell_A": [[9.3673, 0.0, 0.0], [-4.6836, 8.9433, 0.0], [0.0, 0.0, 25.8807]], "boundary_at_z_A": 12.94, "symbols": "Ru Ru Ru Ru Ru Ru Ru Ru Ru Ru Ru Ru Ru Ru Ru Ru Ru Ru Ru Ru Ru Ru Ru Ru Ru Ru Ru Ru Ru Ru Ru Ru Ru Ru Ru Ru Ru Ru Ru Ru Ru Ru Ru Ru Ru Ru Ru Ru Ru Ru Ru Ru Ru Ru Ru Ru Ru Ru Ru Ru Ru Ru Ru Ru Ru Ru Ru Ru Ru Ru Ru Ru Ru Ru Ru Ru Ru Ru Ru Ru Ru Ru Ru Ru Ru Ru Ru Ru Ru Ru Ru Ru Ru Ru Ru Ru Ru Ru Ru Ru Ru Ru Ru Ru Ru Ru Ru Ru Ru Ru Ru Ru Ru Ru Ru Ru Ru Ru Ru Ru Ru Ru Ru Ru Ru Ru Ru Ru Ru Ru Ru Ru Ru Ru Ru Ru Ru Ru Ru Ru Ru Ru Ru Ru Ru Ru Ru Ru Ru Ru Ru Ru Ru Ru Ru Ru Ru Ru Li", "lowest_form_A": [[2.34, 2.52, 0.0], [1.03, 0.38, 0.72], [0.16, 2.82, 1.34], [3.35, 0.81, 1.94], [1.33, 0.81, 23.94], [-0.16, 2.82, 24.54], [3.65, 0.38, 25.16], [0.0, 6.99, 0.0], [-1.31, 4.85, 0.72], [-2.18, 7.29, 1.34], [1.01, 5.28, 1.94], [-1.01, 5.28, 23.94], [-2.5, 7.29, 24.54], [1.31, 4.85, 25.16], [7.02, 2.52, 0.0], [5.72, 0.38, 0.72], [4.84, 2.82, 1.34], [8.03, 0.81, 1.94], [6.02, 0.81, 23.94], [4.53, 2.82, 24.54], [8.33, 0.38, 25.16], [4.68, 6.99, 0.0], [3.38, 4.85, 0.72], [2.5, 7.29, 1.34], [5.69, 5.28, 1.94], [3.68, 5.28, 23.94], [2.18, 7.29, 24.54], [5.99, 4.85, 25.16], [2.49, 3.22, 2.61], [0.96, 1.2, 3.26], [0.18, 3.64, 3.89], [3.29, 1.61, 4.55], [2.51, 4.05, 5.2], [0.94, 2.02, 5.84], [2.5, -0.01, 6.49], [3.28, 2.43, 7.15], [0.16, 0.37, 7.77], [0.93, 2.83, 8.41], [2.49, 0.8, 9.08], [-1.42, 3.25, 9.71], [0.12, 1.22, 10.32], [0.93, 3.64, 10.96], [2.46, 1.7, 11.69], [0.04, 1.94, 12.88], [1.44, 4.07, 13.52], [2.23, 1.69, 14.3], [-0.92, 3.69, 14.86], [-0.12, 1.26, 15.53], [1.41, 3.28, 16.16], [2.18, 0.83, 16.82], [-0.93, 2.87, 17.44], [-0.16, 0.42, 18.11], [1.4, 2.45, 18.75], [2.18, 0.01, 19.4], [-0.95, 2.04, 20.03], [2.17, 4.07, 20.68], [1.39, 1.63, 21.33], [-0.18, 3.66, 21.99], [3.72, 1.21, 22.62], [2.19, 3.23, 23.27], [0.15, 7.7, 2.61], [-1.38, 5.66, 3.26], [-2.17, 8.12, 3.89], [0.95, 6.09, 4.55], [0.17, 8.52, 5.2], [-1.4, 6.5, 5.85], [0.16, 4.46, 6.48], [0.94, 6.89, 7.12], [-2.19, 4.87, 7.77], [-1.41, 7.3, 8.43], [0.14, 5.27, 9.06], [-3.75, 7.69, 9.73], [-2.21, 5.7, 10.38], [-1.36, 8.1, 11.04], [0.15, 6.11, 11.6], [-3.68, 8.58, 12.19], [-2.36, 6.45, 12.94], [-1.0, 8.57, 13.68], [-0.1, 6.11, 14.22], [-3.32, 8.15, 14.88], [-2.46, 5.71, 15.51], [-0.94, 7.75, 16.17], [-0.14, 5.31, 16.81], [-3.28, 7.33, 17.45], [-2.5, 4.89, 18.11], [-0.94, 6.92, 18.76], [-0.16, 4.48, 19.4], [-3.29, 6.52, 20.04], [-0.17, 8.54, 20.68], [-0.95, 6.1, 21.33], [-2.52, 8.13, 21.99], [1.38, 5.68, 22.62], [-0.15, 7.7, 23.27], [7.17, 3.22, 2.61], [5.64, 1.2, 3.26], [4.86, 3.64, 3.89], [7.98, 1.61, 4.55], [7.19, 4.05, 5.2], [5.63, 2.02, 5.85], [7.18, -0.01, 6.49], [7.96, 2.43, 7.14], [4.84, 0.38, 7.77], [5.62, 2.83, 8.41], [7.17, 0.8, 9.08], [3.27, 3.25, 9.72], [4.81, 1.22, 10.32], [5.59, 3.64, 10.98], [7.16, 1.67, 11.68], [4.65, 2.0, 12.88], [6.02, 4.09, 13.56], [6.89, 1.69, 14.28], [3.76, 3.7, 14.85], [4.57, 1.26, 15.53], [6.1, 3.28, 16.17], [6.87, 0.83, 16.82], [3.75, 2.88, 17.44], [4.53, 0.42, 18.11], [6.09, 2.45, 18.75], [6.86, 0.01, 19.4], [3.74, 2.04, 20.03], [6.86, 4.07, 20.68], [6.07, 1.63, 21.33], [4.51, 3.66, 21.99], [8.4, 1.21, 22.62], [6.87, 3.23, 23.27], [4.83, 7.7, 2.61], [3.3, 5.66, 3.26], [2.52, 8.12, 3.89], [5.63, 6.09, 4.55], [4.85, 8.52, 5.2], [3.29, 6.5, 5.85], [4.84, 4.46, 6.48], [5.63, 6.89, 7.12], [2.49, 4.87, 7.77], [3.27, 7.29, 8.43], [4.83, 5.26, 9.06], [0.95, 7.71, 9.72], [2.48, 5.68, 10.4], [3.32, 8.1, 11.03], [4.78, 6.04, 11.64], [1.01, 8.6, 12.22], [2.36, 6.44, 12.92], [3.67, 8.58, 13.68], [4.58, 6.14, 14.24], [1.36, 8.14, 14.87], [2.22, 5.71, 15.51], [3.74, 7.75, 16.17], [4.54, 5.31, 16.81], [1.4, 7.33, 17.46], [2.19, 4.89, 18.11], [3.74, 6.92, 18.76], [4.53, 4.48, 19.4], [1.39, 6.52, 20.03], [4.52, 8.54, 20.68], [3.73, 6.1, 21.33], [2.16, 8.13, 21.99], [6.06, 5.68, 22.62], [4.53, 7.7, 23.27], [-1.23, 4.1, 12.28]], "top_of_the_easiest_route_A": [[2.34, 2.52, 0.0], [1.03, 0.38, 0.72], [0.16, 2.82, 1.34], [3.35, 0.81, 1.94], [1.33, 0.81, 23.94], [-0.16, 2.82, 24.54], [3.65, 0.38, 25.16], [0.0, 6.99, 0.0], [-1.31, 4.85, 0.72], [-2.18, 7.29, 1.34], [1.01, 5.28, 1.94], [-1.01, 5.28, 23.94], [-2.5, 7.29, 24.54], [1.31, 4.85, 25.16], [7.02, 2.52, 0.0], [5.72, 0.38, 0.72], [4.84, 2.82, 1.34], [8.03, 0.81, 1.94], [6.02, 0.81, 23.94], [4.53, 2.82, 24.54], [8.33, 0.38, 25.16], [4.68, 6.99, 0.0], [3.38, 4.85, 0.72], [2.5, 7.29, 1.34], [5.69, 5.28, 1.94], [3.68, 5.28, 23.94], [2.18, 7.29, 24.54], [5.99, 4.85, 25.16], [2.5, 3.22, 2.61], [0.98, 1.19, 3.26], [0.2, 3.64, 3.89], [3.33, 1.6, 4.55], [2.55, 4.04, 5.2], [0.99, 2.0, 5.85], [2.56, -0.03, 6.5], [3.35, 2.4, 7.12], [0.22, 0.38, 7.8], [1.02, 2.8, 8.42], [2.58, 0.76, 9.04], [-1.33, 3.2, 9.72], [0.23, 1.19, 10.36], [1.06, 3.61, 11.01], [-1.24, 3.96, 12.28], [1.11, 1.7, 13.59], [1.16, 4.25, 13.54], [-1.03, 3.72, 14.87], [-0.28, 1.29, 15.63], [1.32, 3.29, 16.09], [2.11, 0.87, 16.82], [-1.02, 2.91, 17.49], [-0.23, 0.44, 18.11], [1.33, 2.48, 18.75], [2.12, 0.04, 19.37], [-1.0, 2.06, 20.04], [2.13, 4.09, 20.68], [1.36, 1.64, 21.33], [-0.2, 3.67, 21.99], [3.7, 1.21, 22.62], [2.17, 3.24, 23.27], [0.16, 7.69, 2.62], [-1.36, 5.66, 3.25], [-2.14, 8.11, 3.9], [0.98, 6.07, 4.55], [0.21, 8.51, 5.2], [-1.35, 6.48, 5.84], [0.22, 4.44, 6.49], [1.0, 6.86, 7.13], [-2.12, 4.83, 7.77], [-1.33, 7.26, 8.41], [0.23, 5.23, 9.07], [-3.67, 7.68, 9.71], [-2.11, 5.63, 10.37], [-1.28, 8.06, 11.02], [0.2, 6.02, 11.67], [-3.56, 8.49, 12.21], [-2.23, 6.42, 12.88], [-1.29, 8.81, 13.61], [-0.22, 6.28, 14.32], [-3.42, 8.24, 14.86], [-2.51, 5.77, 15.53], [-1.02, 7.82, 16.19], [-0.22, 5.34, 16.8], [-3.35, 7.36, 17.46], [-2.57, 4.92, 18.11], [-1.0, 6.94, 18.75], [-0.21, 4.5, 19.4], [-3.34, 6.54, 20.03], [-0.21, 8.56, 20.68], [-0.99, 6.12, 21.34], [-2.55, 8.14, 21.98], [1.36, 5.69, 22.63], [-0.17, 7.71, 23.27], [7.19, 3.22, 2.61], [5.67, 1.19, 3.25], [4.88, 3.64, 3.89], [8.01, 1.6, 4.55], [7.23, 4.04, 5.2], [5.68, 2.0, 5.84], [7.24, -0.03, 6.48], [8.03, 2.4, 7.12], [4.91, 0.37, 7.77], [5.7, 2.81, 8.41], [7.25, 0.77, 9.08], [3.37, 3.24, 9.7], [4.95, 1.18, 10.34], [5.71, 3.61, 10.99], [7.25, 1.57, 11.68], [3.39, 4.06, 12.24], [4.74, 1.95, 12.87], [5.93, 4.18, 13.61], [6.76, 1.72, 14.3], [3.59, 3.64, 14.82], [4.48, 1.29, 15.53], [6.0, 3.34, 16.17], [6.77, 0.88, 16.81], [3.67, 2.88, 17.46], [4.46, 0.45, 18.13], [6.02, 2.48, 18.77], [6.81, 0.03, 19.4], [3.68, 2.06, 20.04], [6.82, 4.09, 20.68], [6.04, 1.64, 21.34], [4.48, 3.67, 21.98], [8.38, 1.21, 22.63], [6.86, 3.24, 23.27], [4.85, 7.69, 2.62], [3.32, 5.66, 3.25], [2.54, 8.11, 3.9], [5.67, 6.07, 4.55], [4.89, 8.51, 5.2], [3.34, 6.48, 5.84], [4.89, 4.44, 6.48], [5.68, 6.88, 7.12], [2.56, 4.84, 7.76], [3.35, 7.27, 8.42], [4.92, 5.25, 9.06], [1.02, 7.67, 9.72], [2.56, 5.65, 10.35], [3.37, 8.1, 11.0], [4.86, 6.05, 11.65], [0.99, 8.5, 12.27], [2.48, 6.49, 12.88], [3.66, 8.74, 13.61], [4.49, 6.2, 14.33], [1.36, 8.19, 14.89], [2.15, 5.74, 15.5], [3.63, 7.79, 16.2], [4.44, 5.31, 16.79], [1.33, 7.36, 17.45], [2.12, 4.9, 18.09], [3.68, 6.93, 18.76], [4.47, 4.5, 19.4], [1.34, 6.53, 20.03], [4.47, 8.56, 20.69], [3.7, 6.11, 21.33], [2.14, 8.14, 21.98], [6.04, 5.69, 22.63], [4.52, 7.71, 23.27], [2.6, 1.56, 11.54]]}, "run_times": ["search for forms and paths on the learned potential PET-MAD, 25 runs (95 to 161 atoms): 2 to 706 s each on 8 vCPUs (AMD EPYC, Intel Xeon).", "search for forms and paths on the learned potential PET-MAD, 2 runs (159 to 161 atoms): 3,166 to 10,083 s each on 16 vCPUs (AMD EPYC).", "force constants on the learned potential PET-MAD, from which DFT's optimiser starts, 23 runs (159 to 161 atoms): 44 to 283 s each on 8 vCPUs (AMD EPYC, Intel Xeon).", "r²SCAN relaxations of forms, paths and saddles in the DFT code, 29 runs (159 to 161 atoms): 23 to 163 s each on one H100.", "r²SCAN single point, with a search for lower electronic states, in the DFT code, 22 runs (159 to 161 atoms): 58 to 84 s each on one H100.", "PBEsol stresses of the perfect crystal, for its lattice, in the DFT code (2 atoms): 13 s on 16 vCPUs (AMD EPYC).", "PBEsol single point, with a search for lower electronic states, in the DFT code, 10 runs (159 to 161 atoms): 27 to 34 s each on one H100.", "RPBE stresses of the perfect crystal, for its lattice, in the DFT code (2 atoms): 13 s on 16 vCPUs (AMD EPYC).", "RPBE single point, with a search for lower electronic states, in the DFT code, 11 runs (159 to 161 atoms): 28 to 42 s each on one H100.", "PBEsol single point, with a search for lower electronic states, in the DFT code (160 atoms): 29 s on one H200.", "r²SCAN relaxations of forms, paths and saddles in the DFT code, 12 runs (95 to 97 atoms): 224 to 643 s each on 8 vCPUs (AMD EPYC 9755).", "r²SCAN single point, with a search for lower electronic states, in the DFT code, 9 runs (95 to 97 atoms): 676 to 1,636 s each on 8 vCPUs (AMD EPYC, AMD EPYC 9755).", "PBEsol single point, with a search for lower electronic states, in the DFT code, 7 runs (95 to 97 atoms): 238 to 527 s each on 8 vCPUs (AMD EPYC, AMD EPYC 9755).", "RPBE single point, with a search for lower electronic states, in the DFT code, 7 runs (95 to 97 atoms): 251 to 554 s each on 8 vCPUs (AMD EPYC, AMD EPYC 9755)."]}